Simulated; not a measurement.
{"formula": "SrPbHf2O6", "space_group": "Imm2", "property": "band gap", "method": {"name": "HSE06, without phonons or spin–orbit coupling, but for the values that name the coupling", "program": "dft", "known_error": "In our tests on 56 compounds of Tl, Pb or Bi, HSE06 without spin–orbit coupling missed the measured gap by 0.5 eV on average, and was usually too wide."}, "notes": ["HSE06's band edges were sought on its k-mesh, at points where the ground state's bands lie at or near their edges, and where its own levels pointed to a narrower gap. So a place that symmetry doesn't fix is usually taken from those bands, and is only rough.", "The change that spin–orbit coupling makes to the gap is from HSE06 made self-consistent with it.", "In our tests on 16 gaps under 4 eV, HSE06 with the coupling was 0.2 eV narrower than measured on average, and it can be 1 eV narrower in an ionic crystal.", "Coordinates of k are in the reciprocal axes of the conventional cell."], "values": {"band_gap_eV": 4.64, "gap_type": "indirect", "valence_top_at": "near k = (0.67, 0, 0)", "conduction_bottom_at": "zone-boundary point k = (0.5, 0.5, 0)", "least_direct_gap_eV": 4.83, "least_direct_gap_at": "zone-boundary point k = (0, 1, 0)", "band_gap_with_spin_orbit_eV": 4.21, "least_direct_gap_with_spin_orbit_eV": 4.34}, "structure": {"cell": {"a": 5.807, "b": 8.143, "c": 5.84}, "sites": [["Sr", "2a", 0, 0, 0], ["Pb", "2b", 0, 0.5, 0.0285], ["Hf", "4d", 0, 0.2491, 0.5077], ["O", "2a", 0, 0, 0.428], ["O", "2b", 0, 0.5, 0.5719], ["O", "8e", 0.2504, 0.2083, 0.7551]], "relaxed_in": "r²SCAN", "starting_structure": "a calculated one, made by putting other elements into a structure from the Materials Project or the Crystallography Open Database and relaxing it with the learned potential PET-OMat"}, "ground_state": {"method": "r²SCAN", "program": "dft", "energy_above_hull_meV_per_atom": 14, "band_gap_eV": 3.98, "band_gap_with_spin_orbit_eV": 3.54, "magnetic_order": "none"}, "run_times": {"this_property": ["HSE06 single point with band energies, 2 runs (10 atoms): 16 s (48 k-points, bands at 5 k-points) and 21 s (3×3×3 k-mesh, bands at 3 k-points) on 16 vCPUs.", "HSE06+SOC single point with band energies (10 atoms, 3×3×3 k-mesh, bands at 3 k-points): 81 s on 16 vCPUs (AMD EPYC).", "Together these used 31 vCPU-minutes."]}}